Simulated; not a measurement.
{"formula": "CrSeS", "space_group": "P6_3mc", "property": "electric field gradients and quadrupole couplings", "method": {"name": "r²SCAN+rVV10", "program": "dft", "known_error": "In our tests on 74 crystals, none a known magnet or with a U, 83 quadrupole couplings lay typically 10% from the measured ones, but small ones can be far off, and in four salts with nearly degenerate d orbitals Fe's Mössbauer splittings were mostly 1.6 to 3 times too large."}, "notes": ["The gradients are for atoms at rest. Vzz is the tensor's principal value of largest size. A coupling is the size of eQVzz/h, for the isotope's tabulated quadrupole moment Q (Stone, IAEA, INDC(NDS)-0833, 2021).", "The gradients are those of the magnetic state, whose order, uneven filling of the orbitals or slight distortion can give a site a gradient or an asymmetry that the structure's symmetry forbids. Where it makes a site's atoms differ, the largest is given. An NQR line leaves out the hyperfine field of that order, which would split it.", "The remaining notes are on the crystal's structure and ground state.", "Without a U, the gap in r²SCAN+rVV10 of a compound with moments on an open d shell can be several times too narrow.", "r²SCAN+rVV10 can choose the wrong magnetic order, or give one to a crystal that really has none."], "caution": "The crystal's structure or ground state is in some doubt; see the notes after the results.", "structure": {"cell": {"a": 3.214, "c": 12.488}, "sites": [["Cr", "2a", 0, 0, 0], ["Se", "2b", "1/3", "2/3", 0.1298], ["S", "2b", "1/3", "2/3", 0.8878]], "relaxed_in": "r²SCAN+rVV10", "starting_structure": "a calculated one from the Open Quantum Materials Database"}, "values": {"sites": {"Cr": {"Vzz_1e21_V_per_m2": -4.42, "asymmetry": 0.77, "isotope": "53Cr", "quadrupole_coupling_size_MHz": 16.0, "highest_NQR_line_MHz": 8.76}, "Se": {"Vzz_1e21_V_per_m2": -13.8, "asymmetry": 0.14}, "S": {"Vzz_1e21_V_per_m2": -5.46, "asymmetry": 0.06, "Vzz_axis": "along c", "isotope": "33S", "quadrupole_coupling_size_MHz": 9.16, "highest_NQR_line_MHz": 4.58}}}, "ground_state": {"method": "r²SCAN+rVV10", "program": "dft", "energy_above_hull_meV_per_atom": 202, "magnetic_order": "antiferromagnetic", "kind_of_order_is_decided_in_this_method": false}, "notes_on_the_results": {"notes": ["Among the atoms of S, Vzz lies along 4 different directions.", "By Löwdin's projections, S's p orbital along the axis of Vzz holds 1.58 electrons, and the two across it 1.43 each on average. These counts move charge from anions to cations, so they compare only between sites with like neighbours, and to about 0.03 electron. In our tests an imbalance of under 0.2 electron followed the gradient poorly.", "The remaining notes are on the crystal's structure and ground state.", "The magnetic order is undecided, since the states that were compared may fill their orbitals differently.", "In its magnetic order, a distortion strains the crystal by up to 0.6%, which is averaged out in the structure that is given."]}, "run_times": {"this_property": ["r²SCAN+rVV10 single point with electric field gradients (24 atoms, 108 k-points, spin-polarised): 52 s on 16 vCPUs (AMD EPYC).", "r²SCAN+rVV10 single point (24 atoms, 108 k-points, spin-polarised): 70 s on 16 vCPUs (AMD EPYC).", "Together these used 33 vCPU-minutes."]}}